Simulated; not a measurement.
{"formula": "Ti2Pd9Cu", "space_group": "P4/mmm", "property": "Bader charges", "method": {"name": "r²SCAN, with Bader's analysis of the density", "program": "our DFT code", "known_error": "In our tests on over 100 crystals, our DFT code's and VASP's mean charges of an element differed by 0.01 e in the median, and by about 0.3 e at most, in perchlorates, where our DFT code's match a calculation with all the electrons."}, "notes": ["Sites are numbered by element in the order of the structure's list, and are given only where an element's atoms differ by 0.05 e or more.", "A Bader charge is not an oxidation state: in a salt it's usually smaller, and in an alloy it also counts how the atoms share the space.", "Our own script averages the atoms' charges, and gives any maximum of the density on a bond between two like atoms of a non-metal or metalloid to those atoms.", "Electrons between the atoms, as in an electride, count as an atom's unless the density has a maximum there."], "structure": {"cell": {"a": 3.889, "c": 11.58}, "sites": [["Ti", "2g", 0, 0, 0.3259], ["Pd", "1c", 0.5, 0.5, 0], ["Pd", "2e", 0, 0.5, 0.5], ["Pd", "2h", 0.5, 0.5, 0.3346], ["Pd", "4i", 0, 0.5, 0.1685], ["Cu", "1a", 0, 0, 0]], "relaxed_in": "r²SCAN", "starting_structure": "a calculated one from the Alexandria database"}, "values": {"mean_charges_e": {"Ti": 1.6, "Pd": -0.38, "Cu": 0.25}, "charges_of_unlike_sites_e": {"Pd1": -0.17, "Pd2": -0.49, "Pd3": -0.47, "Pd4": -0.34}, "mean_basin_volumes_Å3": {"Ti": 9.4, "Pd": 16.1, "Cu": 11.8}}, "ground_state": {"method": "r²SCAN", "program": "our DFT code", "energy_above_hull_meV_per_atom": 7, "magnetic_order": "none"}, "run_times": {"this_property": ["Our DFT code, r²SCAN single point with Bader charges (12 atoms, 486 k-points): 38 s on 4 vCPUs (AMD EPYC)."]}}